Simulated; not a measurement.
{"property": "capture of carriers at a defect's level", "host": "α-Al₂O₃", "formula": "Al2O3", "space_group": "R-3c", "defect": "an interstitial C", "symbol": "C_i", "level": "(+1/0)", "method": "Every value is calculated by DFT, and not measured, in our plane-wave PAW DFT code. Each is under its method's name: the screened hybrid HSE06; DD-r²SCAN, which is r²SCAN with a share of 1/ε∞ = 0.322 of unscreened exact exchange; the middle-range hybrid HISS; or plain r²SCAN, whose gap is too narrow. The cell has 190 sites, on r²SCAN's lattice, with one mean-value k-point and smooth cutoffs centred on 510 eV (HSE06 and HISS) and 540 eV (DD-r²SCAN and r²SCAN). Each charge's start came from a search of many sites, shapes and spins in r²SCAN and HSE06. HSE06 relaxed those starts. To find two states that a downhill path joins, one charge's structure is then given the other charge and relaxed. Each method relaxed both states at those spins, and followed each along the line through the minima, with closed shells kept unpolarised. Lower electronic states were searched for at both minima's structures, and not at the other points. The points take a looser SCF tolerance than the default, which moved a test's energy by under 0.2 meV. Where the carrier leaves its orbital on the defect, the difference of the two curves is extended as a straight line. Levels have Kumagai and Oba's correction (Phys. Rev. B 89, 195205), and count from that method's own band edges. The ions beyond the cell are added, as a second vibration that a point charge displaces, to the relaxation energies, Huang–Rhys factors, light, barriers and cross-sections. Cross-sections follow Alkauskas, Yan and Van de Walle (Phys. Rev. B 90, 075202), on each method's anharmonic curves. All take HSE06's electron–phonon coupling with the bands within 26 meV of the edge, uncorrected for the cell's charge, and a point charge's Sommerfeld factor at HSE06's harmonic mean mass. That analysis is by our own code. There is no spin–orbit coupling, dispersion term, vibrational entropy or narrowing of the gap by vibrations.", "lab_check": {"result": "This kind missed most of the marks that were set before it was compared with measurements. Only its levels passed. The figures are HSE06's, mostly for Si, Ge and GaN, and no gate oxide or silicon nitride was checked.", "levels": "Passed in HSE06 and DD-r²SCAN, and missed in the other two. 55 of 57 were found, and missed by 0.13 eV on average (10% of the gap), and by up to 0.67. DD-r²SCAN's missed by 0.13, HISS's by 0.18 and r²SCAN's by 0.28. Differences within a host missed by 0.14 eV, which is 90% of their mean size, though those over 0.2 eV had the right sign in 93% of pairs. The only three in oxides (Ga₂O₃ and ZnO) were all about 0.4 eV too shallow (34 to 71% of their depth). HSE06's gaps of GaN and AlN are 8% too narrow, and the other hybrids' 5 to 16% too wide. Oxides' gaps may be further off.", "relaxation_energies": "Missed. 20 were too large by 0.17 eV on average (53% of the measured mean), as an offset and not a factor, and the other hybrids' were larger still. In GaN about 0.07 eV of that comes from how the measured ones are defined. Changes within a host were good to 28%, and those over 0.1 eV had the right sign in 96% of pairs. Ten phonon energies were 37% too low, largely as they leave out the ions beyond the cell.", "light": "Missed. All 16 energies were too low, by 0.45 eV on average (17%; DD-r²SCAN's missed by 12% and HISS's by 11%) and by up to 1.3 in ZnO, though changes over 0.2 eV within a host all had the right sign. Ten widths in GaN were within 11% on average, but their order was unreliable.", "cross_sections": "Missed badly. 30 of 44 got a value. The 16 that release under three times their relaxation energy were off by a median factor of 10, and by up to 10⁵. The other 14 were off by a median factor of about 6,000, and by up to 10¹⁰ or more, nearly all too low, as were all 7 at attractive centres.", "barriers": "Missed. The cross-sections' own had a value for only 11, which missed by 0.02 eV on average, or as much as their size. Of the 16 classical barriers on the curves, 8 were under 0.1 eV, and the rest were 0.12 to 2.3 eV. So a high barrier or a small cross-section here doesn't show that the real capture is slow."}, "known_error": "A random sample, of 69 levels of 25 defects, was repeated in HSE06 in a cell about twice as large, at one k-point. In gaps over 2 eV the levels moved by 0.3% of the gap on average, the relaxation energies by 1.5% of their mean and the barriers by 5% of theirs. In narrower gaps those were 1.3%, 7% and 27%, the last mostly in a few cases. Cross-sections typically moved under twofold, but at worst by over 10⁵ (in Ge). By the later, fuller set of those repeats, about one in nine distances between the minima, and one in seven Huang–Rhys factors, moved by 10% or more. Searching 26 crossings in all coordinates changed their barriers by about 20% of their mean, and lowered 5 by over 0.1 eV. In a small cell, VASP's HSE06 repeated 172 sums of the two relaxation energies to 0.3% of their mean in the wider gaps, and to 0.5% in the narrower. In one more it ended in another electronic state, and was 55% higher. A barrier that rests on an extended curve is rough. Searching 47 defects again, with three times the random moves, found a state that was over 0.1 eV lower at 5 of their 154 stable charges (3%), all in oxides.", "definitions": "Q is the mass-weighted distance along the straight line from the higher charge's minimum (x = 0) to the lower's (x = 1). A charge's relaxation energy is its energy at the other's structure above its own minimum. Its phonon energy is from the cell's curvature along Q about that minimum, and its Huang–Rhys factor counts the phonons in its relaxation. A barrier on the curves is the least classical energy at which the two states meet, with the carrier at its band's edge. Tunnelling or a crossing off the line can make a real activation energy far lower, and a repulsive centre's field adds to it. Marcus's is (released − λ)²/4λ, for the mean relaxation energy λ, where the two are within twofold. A capture is inverted if it releases more than the final charge's relaxation energy. Light's energies are vertical ones, between the level and that band's edge. They're given where they lie in the gap and both charges keep the carrier on the defect, and don't show that it glows. A width is at half height, for a Gaussian. It takes one vibration along the line for all those in the cell, and so is narrower than they would give wherever soft and stiff ones both take part. A cross-section is for direct capture by many phonons alone, into one final structure, and is the coefficient over √(3kT/m), with the density-of-states mass. It leaves out capture through excited or hydrogen-like states, other vibrations, Auger capture and light, so a real one can be far larger. The carrier is taken to be in its band, though many oxides trap holes by themselves. A host's atom between the sites, with an empty site beside it, has sometimes just swung aside by about 1 Å, with its bonds whole. A small v is a vacancy.", "notes_with_values_in_HSE06_unless_they_name_another_method": ["Some of these results are doubtful; see the notes after them."], "band_gap_eV": {"HSE06": 8.11, "DD-r²SCAN": 10.15, "HISS": 9.45, "r²SCAN": 7.15}, "level_above_valence_band_eV": {"HSE06": 3.69, "DD-r²SCAN": 4.8, "HISS": 4.29, "r²SCAN": 3.0}, "distance_between_the_minima_u½Å": {"HSE06": 1.3, "DD-r²SCAN": 1.34, "HISS": 1.34, "r²SCAN": 1.28}, "longest_move_of_an_atom_Å": {"HSE06": 0.1, "DD-r²SCAN": 0.1, "HISS": 0.1, "r²SCAN": 0.11}, "part_of_each_relaxation_energy_from_ions_beyond_the_cell_eV": 0.39, "states": [{"charge": 1, "net_spin_μB": 1, "structure_in_HSE06": "One C lies 0.47 Å from a 4-fold site of O, with 1 O at 1.20 Å and 2 Al at 1.98 to 2.09 Å. Of the host's other atoms, these have drawn apart: Al–O from 1.97 to 2.70 Å and Al–O from 1.86 to 2.45 Å.", "relaxation_energy_eV": {"HSE06": 1.44, "DD-r²SCAN": 1.55, "HISS": 1.56, "r²SCAN": 1.36}, "phonon_energy_meV": {"HSE06": 74, "DD-r²SCAN": 75, "HISS": 75, "r²SCAN": 72}, "Huang_Rhys_factor": {"HSE06": 18.0, "DD-r²SCAN": 19.0, "HISS": 19.0, "r²SCAN": 17.0}}, {"charge": 0, "net_spin_μB": 0, "structure_in_HSE06": "One C lies 0.44 Å from a 4-fold site of O, with 1 O at 1.29 Å and 2 Al at 1.91 to 1.97 Å. Of the host's other atoms, these have drawn apart: Al–O from 1.97 to 2.67 Å and Al–O from 1.86 to 2.45 Å.", "relaxation_energy_eV": {"HSE06": 1.5, "DD-r²SCAN": 1.6, "HISS": 1.61, "r²SCAN": 1.44}, "phonon_energy_meV": {"HSE06": 73, "DD-r²SCAN": 75, "HISS": 75, "r²SCAN": 72}, "Huang_Rhys_factor": {"HSE06": 19.0, "DD-r²SCAN": 20.0, "HISS": 20.0, "r²SCAN": 18.0}}], "electron_capture": {"reaction": "C_i(+1) + e⁻ → C_i(0)", "centre": "attractive", "energy_released_eV": {"HSE06": 4.42, "DD-r²SCAN": 5.35, "HISS": 5.16, "r²SCAN": 4.16}, "barrier_on_the_curves_eV": {"HSE06": 1.43, "DD-r²SCAN": 2.24, "HISS": 1.98, "r²SCAN": 1.27}, "Marcus's_barrier_eV": {"HSE06": 1.49, "DD-r²SCAN": 2.26, "HISS": 2.01, "r²SCAN": 1.36}, "emitted_light_eV": {"HSE06": 2.92, "DD-r²SCAN": 3.75, "HISS": 3.54, "r²SCAN": 2.72}, "its_width_at_0_K_eV": {"HSE06": 0.84, "DD-r²SCAN": 0.87, "HISS": 0.87, "r²SCAN": 0.82}, "absorbed_light_that_frees_the_carrier_eV": {"HSE06": 5.86, "DD-r²SCAN": 6.9, "HISS": 6.72, "r²SCAN": 5.51}, "doubts_on_the_cross_section": "An attractive centre often captures much faster through its hydrogen-like states.", "direct_multiphonon_cross_section_at_300_K_cm²": {"HSE06": "under 1e-24", "DD-r²SCAN": "under 1e-24", "HISS": "under 1e-24", "r²SCAN": 1.1e-24}, "in_HSE06": {"coupling_eV_per_u½Å": 0.0023, "coupling_taken_at": "C_i(0)", "Sommerfeld_factor_at_300_K": 10.0}}, "hole_capture": {"reaction": "C_i(0) + h⁺ → C_i(+1)", "centre": "neutral", "energy_released_eV": {"HSE06": 3.69, "DD-r²SCAN": 4.8, "HISS": 4.29, "r²SCAN": 3.0}, "barrier_on_the_curves_eV": {"HSE06": 1.04, "DD-r²SCAN": 2.05, "HISS": 1.39, "r²SCAN": 0.59}, "Marcus's_barrier_eV": {"HSE06": 0.85, "DD-r²SCAN": 1.65, "HISS": 1.15, "r²SCAN": 0.45}, "emitted_light_eV": {"HSE06": 2.26, "DD-r²SCAN": 3.25, "HISS": 2.73, "r²SCAN": 1.64}, "its_width_at_0_K_eV": {"HSE06": 0.79, "DD-r²SCAN": 0.82, "HISS": 0.83, "r²SCAN": 0.76}, "absorbed_light_that_frees_the_carrier_eV": {"HSE06": 5.19, "DD-r²SCAN": 6.4, "HISS": 5.9, "r²SCAN": 4.44}, "doubts_on_the_cross_section": "With the coupling at C_i(0) instead, HSE06 gives 6.7e-24 cm².", "direct_multiphonon_cross_section_at_300_K_cm²": {"HSE06": 2e-22, "DD-r²SCAN": "under 1e-24", "HISS": 2.6e-24, "r²SCAN": 7.4e-20}, "in_HSE06": {"coupling_eV_per_u½Å": 0.011, "coupling_taken_at": "C_i(+1)", "Sommerfeld_factor_at_300_K": 1.0, "coefficient_at_300_K_cm³_per_s": 1.6e-15, "cross_section_cm²": {"150 K": 1.5e-22, "450 K": 5.8e-22}, "its_activation_energy_near_300_K_eV": 0.04}}, "agreement_between_methods": {"the_level_lies": {"in the gap's lower half": "HSE06, DD-r²SCAN, HISS and r²SCAN"}, "the_lower_barrier_on_the_curves_is": {"the hole's": "HSE06, DD-r²SCAN, HISS and r²SCAN"}, "the_electron's_capture_is": {"inverted": "HSE06, DD-r²SCAN, HISS and r²SCAN"}, "the_hole's_capture_is": {"inverted": "HSE06, DD-r²SCAN, HISS and r²SCAN"}, "range_of_λ_among_the_hybrids_as_percent_of_its_mean": 8}, "atoms_in_HSE06": {"orbital_that_takes_the_carrier": "By Löwdin's projections at x = 0.5 and one k-point, which can make like atoms differ, it has 46% on C1 (mostly p), 28% on O1 (mostly p) and 5% on Al2 (mostly p), and 0% on the half of the atoms that is furthest from the defect.", "bonds_and_near_distances_that_change_most_Å_from_+1_to_0": ["Al2–C1 2.088 → 1.968", "Al4–C1 2.450 → 2.338", "Al4–O1 2.303 → 2.206", "C1–O1 1.204 → 1.292", "Al1–C1 1.978 → 1.912", "Al3–O1 1.840 → 1.787"], "columns": "atom | place at x = 0, in Å from the defect's middle | move to x = 1, in Å | moments at x = 0 and 1, in μB | Bader charges likewise", "nearest_atoms": ["C1 | 0.00 0.00 0.00 | -0.07 0.00 0.02 | 0.39 0.00 | 0.31 -0.34", "O1 | 0.21 1.01 0.62 | -0.04 0.07 0.07 | 0.29 0.00 | -1.34 -1.41", "Al1 | 0.92 -1.26 1.21 | -0.04 0.04 -0.07 | 0.07 0.00 | 2.56 2.55", "Al2 | -1.66 0.37 -1.21 | 0.08 -0.01 0.02 | 0.07 0.00 | 2.57 2.55", "Al3 | 0.94 2.04 -0.73 | -0.07 -0.04 0.05 | 0.01 0.00 | 2.59 2.59", "Al4 | -1.72 0.38 1.70 | 0.04 0.01 -0.04 | 0.01 0.00 | 2.58 2.58"]}, "curves_in_HSE06": {"columns": "x | Q in u½Å | the cell's energy in eV above its own minimum, of C_i(+1) | of C_i(0). Brackets mark a point that the curve leaves out, as one charge's electrons are changing their state there or before it, and a dash one that wasn't obtained.", "points": ["-1.47 | -1.92 | 2.612 | 6.991", "-1.10 | -1.43 | 1.410 | 4.985", "-0.73 | -0.95 | 0.608 | 3.355", "-0.36 | -0.47 | 0.146 | 2.059", "0.00 | 0.00 | 0.000 | 1.103", "0.25 | 0.32 | 0.068 | 0.617", "0.50 | 0.65 | 0.267 | 0.273", "0.75 | 0.97 | 0.594 | 0.068", "1.00 | 1.30 | 1.041 | 0.000", "1.36 | 1.77 | 1.886 | 0.138", "1.75 | 2.27 | 3.057 | 0.597", "2.15 | 2.79 | 4.506 | 1.397", "2.57 | 3.34 | (6.241) | 2.596"]}, "repeats": {"HSE06_in_80_sites_at_one_k_point": {"level_above_valence_band_eV": 3.68, "distance_u½Å": 1.26, "relaxation_energies_eV": [1.46, 1.51], "barriers_eV": {"electron": 1.42, "hole": 0.96}, "sum_of_that_cell's_own_two_relaxation_energies_at_those_structures_eV": {"HSE06 in our DFT code": 1.925, "HSE06 in VASP 6.6.1, at 600 eV": 1.931, "the RPA on HSE06's orbitals, in our DFT code, for which one k-point is rough, above all in a narrow gap": 1.984}}, "HSE06_in_380_sites_at_one_k_point": {"level_above_valence_band_eV": 3.7, "distance_u½Å": 1.35, "relaxation_energies_eV": [1.43, 1.49], "barriers_eV": {"electron": 1.44, "hole": 1.07}, "cross_sections_at_300_K_cm²": {"electron": "under 1e-24", "hole": 1.2e-22}}}, "host_crystal": {"primitive_cell_Å": ["-4.7596 0.0000 0.0000", "2.3798 -4.1219 0.0000", "-2.3798 1.3740 4.3321"], "supercell_matrix": [[-2, -3, -1], [0, 2, -1], [3, 0, -1]], "nearest_image_Å": 12.7, "means_over_directions_in_r²SCAN": {"optical_permittivity": 3.1, "static_permittivity": 10.1, "mean_longitudinal_optical_phonon_meV": 108}, "masses_of_one_band_and_valley_in_HSE06": {"electron": {"density_of_states": 0.38, "harmonic_mean": 0.38}, "hole": {"density_of_states": 2.1, "harmonic_mean": 0.9}}}, "notes_on_the_results": {"notes_with_values_in_HSE06_unless_they_name_another_method": ["This C_i(+1) lies 0.33 eV above the lowest that was found at that charge, and so is metastable. The level between the two charges' lowest states is at 4.03 eV from the valence band's edge.", "C_i(+1) is never the lowest charge (a negative U), by at least 0.06 eV: +2 and 0 are equal at 4.09 eV from the valence band's edge.", "At its own structure C_i(0) has a lower electronic state than the one whose values are given: by 0.03 eV in DD-r²SCAN (net spin 0 μB)."]}, "run_times": ["HSE06 relaxation and search for lower electronic states in our DFT code, 3 runs (191 atoms): 17 to 45 s each on one H200.", "HSE06 relaxation and search for lower electronic states in our DFT code (191 atoms): 25 s on one H100.", "HSE06 in our DFT code: both charges' relaxations, the points of both curves, and the searches for lower electronic states, 3 runs (81 to 381 atoms): 113 to 612 s each on one H200.", "HSE06 relaxation of the perfect supercell, and band edges in the primitive cell, in our DFT code, 3 runs (80 to 380 atoms): 9 to 22 s each on one H200.", "HSE06 electron–phonon couplings with the band edges in our DFT code, 2 runs (191 to 381 atoms): 101 to 335 s each on one H200.", "DD-r²SCAN in our DFT code: both charges' relaxations, the points of both curves, and the searches for lower electronic states (191 atoms): 420 s on one H200.", "DD-r²SCAN relaxation of the perfect supercell, and band edges in the primitive cell, in our DFT code (190 atoms): 14 s on one H200.", "HISS in our DFT code: both charges' relaxations, the points of both curves, and the searches for lower electronic states (191 atoms): 275 s on one H200.", "HISS relaxation of the perfect supercell, and band edges in the primitive cell, in our DFT code (190 atoms): 28 s on one H200.", "r²SCAN in our DFT code: both charges' relaxations, the points of both curves, and the searches for lower electronic states (191 atoms): 470 s on 32 vCPUs (AMD EPYC).", "r²SCAN relaxation of the perfect supercell, and band edges in the primitive cell, in our DFT code (190 atoms): 12 s on 32 vCPUs (AMD EPYC).", "two points in the RPA on HSE06's orbitals in our DFT code, in the small cell, 2 runs (81 atoms): 67 to 105 s each on one H200."]}